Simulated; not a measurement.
{"formula": "WCl4", "space_group": "C2/m", "property": "relaxed structure and ground state", "method": {"name": "rVV10", "program": "VASP 6.6.1", "in_general": "The crystal is relaxed with density functional theory in VASP, a plane-wave PAW code, using rVV10, a nonlocal van der Waals functional, with spin. DFT starts from a learned potential's guess (PET-MAD or PET-OMat) where that lies near the starting structure, and from the starting structure too where the guess goes far. A few collinear magnetic orders are tried wherever a moment survives, and the relaxation keeps the starting symmetry unless such an order lowers it. All this is at 0 K, for perfectly ordered crystals, without zero-point energy, spin–orbit coupling or a Hubbard U. VASP gives the energies, forces and stresses, and our own optimiser moves the atoms and the cell, with the stress corrected for the finite cutoff."}, "values": {"volume_Å3_per_atom": 23.24, "density_g_per_cm3": 4.65, "formation_energy_eV_per_atom": -1.048, "band_gap_eV": 0.09, "least_direct_gap_eV": 0.21, "magnetic_order": "none"}, "structure": {"cell": {"a": 11.709, "b": 6.526, "c": 8.113, "beta": 131.43}, "sites": [["W", "4g", 0, 0.2053, 0], ["Cl", "4i", 0.2248, 0, 0.1891], ["Cl", "4i", 0.3118, 0, 0.8414], ["Cl", "8j", 0.0282, 0.2386, 0.3103]], "relaxed_in": "rVV10", "starting_structure": "a calculated one from the Materials Project", "before_relaxation": {"space_group": "C2/m", "cell": {"a": 12.186, "b": 6.467, "c": 8.289, "beta": 130.82}, "sites": [["W", "4g", 0, 0.2036, 0], ["Cl", "4i", 0.212, 0, 0.1833], ["Cl", "4i", 0.3233, 0, 0.8472], ["Cl", "8j", 0.0216, 0.2383, 0.295]]}}, "notes_on_the_results": {"notes": ["Relaxed WCl₄: space group C2/m, 10 atoms in the primitive cell, 23.24 Å³ per atom, 4.65 g/cm³", "Neighbours: W has 6 Cl (2 at 2.32, 2 at 2.39 and 2 at 2.54 Å) and 1 W at 2.68 Å [WCl₆ octahedron, angles 82 to 112°]. Cl1 has 2 W at 2.39 Å (68° apart). Cl2 has 2 W at 2.54 Å (98° apart). Cl3 has 1 W at 2.32 Å.", "The strongest bonds, judged by their lengths, form chains, and the shortest contact between those is Cl–Cl at 3.45 Å.", "Formation energy: −1.048 eV per atom, from bcc W (space group Im-3m) and Cl₂ molecules.", "Magnetism: no moments. No lower state came from starting with parallel or opposed spins.", "Band gap (rVV10): 0.09 eV, indirect, from a point near k = (1, 0.2, 0) to the zone-boundary point k = (1, 0, −0.5). The least direct gap is 0.21 eV, at a point near k = (0, 0.73, 0). Here k is in the reciprocal axes of the conventional cell."]}, "run_times": {"this_calculation": ["VASP, rVV10 single point, 6 runs (10 atoms): from 62 s (24 k-points, spin-polarised, light settings) to 2.4 min (4×4×4 k-mesh, spin-polarised, light settings) on 16 vCPUs, summing to 9.0 min.", "VASP, rVV10 single point, 4 runs (20 atoms, spin-polarised, light settings): from 2.7 min (32 k-points) to 3.2 min (36 k-points) on 32 vCPUs, summing to 12 min.", "The learned potential PET-OMat, finite-difference Hessian to precondition DFT's relaxation, 2 runs (10 atoms): 10 to 14 s each on 4 vCPUs (AMD EPYC).", "VASP, rVV10 relaxation, 2 runs (10 atoms): 4.5 min (45 k-points, 7 steps) and 8.4 min (6×6×6 k-mesh, 3 steps) on 16 vCPUs (Intel Xeon).", "VASP, rVV10 single point with band energies (10 atoms, 100 k-points, bands at 196 k-points): 2.1 min on 16 vCPUs (AMD EPYC).", "Together these used 13 vCPU-hours."]}}